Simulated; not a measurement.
{"title": "The residual resistivity of amorphous Al3Sc", "composition, at.%": {"Al": 75.0, "Sc": 25.0}, "the perfect crystal": "Al3Sc (L12), Pm-3m (221)", "series": ["The residual resistivity of amorphous Sc–Al", "The residual resistivity of Al3Sc (L12) as it loses its order", "The residual resistivity of amorphous aluminides"], "method": "The Kubo–Greenwood formula, summed by our own script on the levels and velocities of plane-wave PAW DFT in VASP 6.6.1, in r²SCAN, PBEsol and LDA, all on structures that PBEsol relaxed at 400 eV on 2×2×2 k-points. Each method has one self-consistent run on each cell, on 8 other inequivalent k-points, at 400 eV, with a Gaussian smearing of 0.1 eV and the PBE PAW datasets Al and Sc_sv. The runs have no spin, and no moments were tried. A periodic cell conducts perfectly by itself, so each one's conductivity, as a mean over directions, was summed with an added scattering rate η of 0.1 to 0.5 eV (a Lorentzian's half width), and fitted to 1/(ρ + aη) + cη. The result is the cells' mean ρ, and the extrapolation is our own. The atoms are at rest, so it leaves out phonons, as well as grain boundaries, surfaces, spin–orbit coupling and localisation beyond the cell.", "structures found by": "Three glasses of 140 atoms in a cube were quenched on the learned potential PET-MAD-XS, which has no spin, with every mass set to 40 u. Each random packing was held at 3200 K for 4 ps, cooled to 960 K at a fixed volume, in 20 ps, and then further at zero pressure. The learned potential PET-MAD relaxed its atoms, and PBEsol then relaxed those and its volume. That is a far faster quench than any real one, and a deposited film may be less dense, differently ordered, partly crystalline or of several phases.", "our tests": "We haven't tested the size of the glass's cell, or the speed of its quench.", "lab check": "This method missed its lab check on glasses. r²SCAN (or PBEsol, for one with moments) was off by a factor of 1.5 on average, where our limit for passing is 1.35, against the measured resistivities of 14 amorphous alloys of transition metals with Si, Al or N. It was too low for 12 of them, and sevenfold too low for the richest in Si. It also put two of Ti with Si in the wrong order, among three pairs that differ only in composition. All were of two elements, only one had N, and none had Cu, Ru, Rh, Ir, B, C, O or two transition metals.", "results": {"r²SCAN": {"the residual resistivity, in µΩ·cm": 111, "the same from each cell alone, µΩ·cm": [113, 104, 117], "the same from η of 0.2 to 0.6 eV, µΩ·cm": 111, "states at the Fermi level, per eV and atom": 0.5, "the perfect crystal's states there": 0.29, "energy over the perfect crystal, eV per atom": 0.246}, "PBEsol": {"the residual resistivity, in µΩ·cm": 109, "the same from each cell alone, µΩ·cm": [111, 102, 116], "the same from η of 0.2 to 0.6 eV, µΩ·cm": 109, "states at the Fermi level, per eV and atom": 0.55, "the perfect crystal's states there": 0.31, "energy over the perfect crystal, eV per atom": 0.245}, "LDA": {"the residual resistivity, in µΩ·cm": 111, "the same from each cell alone, µΩ·cm": [112, 103, 117], "the same from η of 0.2 to 0.6 eV, µΩ·cm": 111, "states at the Fermi level, per eV and atom": 0.55, "the perfect crystal's states there": 0.31, "energy over the perfect crystal, eV per atom": 0.257}}, "the methods' range, as % of their mean": 2, "each element's rough share of the states at the Fermi level within the atoms' spheres, in r²SCAN, %": {"Al": 27, "Sc": 73}, "the relaxed cells, in PBEsol": {"density, g/cm³": 2.88, "the perfect crystal's density, g/cm³": 3.09, "swelling over the perfect crystal with as many atoms, % by volume (unsure by 0.5 points or more)": 7.2, "shortest and typical distance from an atom of the first element to the nearest of the second, Å": {"Sc–Sc": [2.98, 3.28], "Sc–Al": [2.65, 2.83], "Al–Al": [2.5, 2.63]}}, "the first cell": {"vectors, Å": [[13.673, 0.0, 0.0], [0.0, 13.673, 0.0], [0.0, 0.0, 13.673]], "atoms, Å": [["Al", 0.94, 3.06, 5.91], ["Al", 13.59, 4.34, 2.33], ["Al", 13.46, 9.25, 13.05], ["Al", 10.83, 9.86, 12.02], ["Al", 9.64, 7.96, 10.45], ["Al", 5.81, 3.16, 13.36], ["Al", 10.75, 3.19, 7.39], ["Al", 2.93, 0.17, 11.01], ["Al", 9.02, 2.49, 3.64], ["Al", 6.02, 3.48, 4.08], ["Al", 5.39, 5.68, 1.04], ["Al", 2.25, 9.07, 6.57], ["Al", 2.57, 2.3, 9.56], ["Al", 3.29, 7.25, 11.09], ["Al", 9.72, 6.55, 1.24], ["Al", 7.49, 8.74, 5.11], ["Al", 1.25, 1.21, 12.63], ["Al", 4.96, 7.72, 4.91], ["Al", 8.44, 1.52, 7.83], ["Al", 6.46, 13.3, 7.67], ["Al", 6.7, 10.62, 8.2], ["Al", 6.42, 9.28, 10.46], ["Al", 11.11, 13.07, 1.03], ["Al", 2.81, 6.53, 6.22], ["Al", 12.87, 13.24, 12.84], ["Al", 6.95, 3.55, 11.01], ["Al", 0.91, 5.4, 4.47], ["Al", 0.49, 7.21, 1.26], ["Al", 11.25, 9.02, 5.22], ["Al", 4.06, 7.82, 1.8], ["Al", 13.19, 11.19, 11.11], ["Al", 6.95, 10.07, 0.87], ["Al", 12.68, 5.45, 10.6], ["Al", 8.76, 10.52, 10.13], ["Al", 4.28, 10.49, 0.47], ["Al", 8.81, 1.62, 10.39], ["Al", 2.51, 8.56, 13.39], ["Al", 0.53, 9.94, 8.53], ["Al", 7.5, 5.93, 13.06], ["Al", 4.89, 4.03, 9.38], ["Al", 8.53, 3.45, 13.18], ["Al", 4.68, 12.56, 5.29], ["Al", 4.06, 10.28, 11.55], ["Al", 13.26, 12.54, 7.73], ["Al", 4.47, 1.24, 3.52], ["Al", 8.58, 8.38, 13.08], ["Al", 5.07, 5.4, 11.86], ["Al", 4.3, 3.37, 1.8], ["Al", 9.45, 5.37, 3.69], ["Al", 12.67, 13.21, 5.09], ["Al", 8.23, 10.49, 3.08], ["Al", 13.47, 9.38, 3.19], ["Al", 4.62, 12.11, 9.27], ["Al", 11.59, 8.84, 1.38], ["Al", 7.64, 4.5, 1.86], ["Al", 3.81, 2.89, 5.73], ["Al", 11.16, 4.19, 12.86], ["Al", 10.51, 6.51, 5.87], ["Al", 2.54, 4.38, 7.77], ["Al", 1.1, 0.19, 1.38], ["Al", 1.33, 0.91, 7.72], ["Al", 12.63, 1.5, 6.77], ["Al", 12.12, 8.26, 7.64], ["Al", 9.58, 1.65, 1.1], ["Al", 0.72, 6.95, 12.02], ["Al", 9.04, 12.31, 8.1], ["Al", 8.86, 13.32, 3.53], ["Al", 7.01, 5.99, 4.53], ["Al", 9.81, 10.64, 0.63], ["Al", 12.96, 5.45, 6.78], ["Al", 3.98, 0.68, 7.37], ["Al", 2.08, 10.07, 1.9], ["Al", 13.09, 11.27, 1.08], ["Al", 7.39, 12.96, 10.19], ["Al", 4.07, 6.46, 8.73], ["Al", 7.41, 11.31, 12.34], ["Al", 13.19, 2.82, 11.49], ["Al", 11.25, 0.91, 3.2], ["Al", 0.05, 1.65, 3.44], ["Al", 6.05, 8.01, 7.58], ["Al", 2.03, 11.64, 10.0], ["Al", 3.52, 3.09, 11.93], ["Al", 10.98, 0.43, 8.83], ["Al", 10.96, 3.29, 10.02], ["Al", 6.02, 2.56, 7.52], ["Al", 1.75, 2.97, 0.85], ["Al", 10.78, 11.47, 6.25], ["Al", 10.72, 1.62, 12.21], ["Al", 6.35, 12.68, 3.28], ["Al", 2.27, 2.99, 3.56], ["Al", 0.09, 7.69, 5.67], ["Al", 4.82, 10.07, 6.29], ["Al", 2.6, 10.89, 4.54], ["Al", 0.54, 12.09, 3.32], ["Al", 1.53, 9.27, 10.93], ["Al", 5.1, 12.76, 11.87], ["Al", 8.07, 6.39, 7.14], ["Al", 0.05, 4.74, 13.33], ["Al", 5.82, 12.69, 0.72], ["Al", 8.35, 4.09, 8.82], ["Al", 8.42, 12.81, 0.92], ["Al", 9.63, 8.22, 3.38], ["Al", 10.9, 4.21, 1.83], ["Al", 9.45, 5.31, 11.19], ["Al", 1.79, 4.75, 10.72], ["Sc", 3.48, 12.53, 2.37], ["Sc", 2.1, 0.33, 4.98], ["Sc", 9.21, 9.01, 7.63], ["Sc", 10.67, 5.88, 8.62], ["Sc", 6.8, 1.55, 1.89], ["Sc", 12.13, 6.73, 3.33], ["Sc", 5.49, 8.04, 12.92], ["Sc", 7.38, 0.82, 12.6], ["Sc", 3.89, 1.01, 0.14], ["Sc", 2.43, 11.85, 7.26], ["Sc", 5.41, 5.12, 6.61], ["Sc", 11.35, 10.95, 9.08], ["Sc", 1.05, 6.9, 8.74], ["Sc", 8.39, 3.83, 6.01], ["Sc", 11.17, 11.26, 3.33], ["Sc", 7.01, 6.45, 9.97], ["Sc", 11.73, 3.69, 4.64], ["Sc", 2.82, 5.64, 13.62], ["Sc", 3.87, 5.43, 3.68], ["Sc", 13.61, 3.42, 8.71], ["Sc", 11.54, 7.04, 12.85], ["Sc", 6.87, 1.03, 5.23], ["Sc", 3.77, 9.31, 8.95], ["Sc", 10.09, 0.69, 5.8], ["Sc", 1.81, 11.72, 12.97], ["Sc", 12.54, 2.1, 0.73], ["Sc", 7.14, 7.57, 2.18], ["Sc", 2.14, 8.0, 3.82], ["Sc", 5.35, 1.23, 10.01], ["Sc", 12.53, 8.37, 10.38], ["Sc", 10.05, 12.62, 11.69], ["Sc", 13.54, 10.51, 5.79], ["Sc", 7.68, 11.62, 5.63], ["Sc", 0.01, 0.25, 10.18], ["Sc", 5.24, 10.08, 3.29]]}, "run_times": ["melting and quenching, on the learned potential PET-MAD-XS, 3 runs (140 atoms): 1,020 to 1,037 s each on 4 vCPUs (AMD EPYC).", "relaxations with the learned potential PET-MAD, and not DFT, 4 runs (140 to 208 atoms): 31 to 54 s each on 4 vCPUs (AMD EPYC).", "PBEsol relaxation, in VASP, 5 runs (140 to 208 atoms): 578 to 1,650 s each on 32 vCPUs (AMD EPYC, Intel Xeon).", "r²SCAN single point with optical matrix elements, in VASP, 6 runs (140 to 208 atoms): 819 to 2,415 s each on 32 vCPUs (AMD EPYC, Intel Xeon).", "PBEsol single point with optical matrix elements, in VASP, 6 runs (140 to 208 atoms): 552 to 2,054 s each on 32 vCPUs (AMD EPYC, Intel Xeon).", "LDA single point with optical matrix elements, in VASP, 6 runs (140 to 208 atoms): 696 to 1,498 s each on 32 vCPUs (AMD EPYC, Intel Xeon)."]}